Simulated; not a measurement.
{"formula": "BaSr2RhIn", "space_group": "P4/mmm", "property": "plasma frequency and Fermi velocity", "method": {"name": "r²SCAN", "program": "The DFT code and BoltzTraP2 26.3.1", "known_error": "In our tests on 28 metals, its plasma frequencies missed the measured ones by 13% in the median and were mostly too high, most of all in the magnets Fe and FeSn, at 1.7 and 2.6 times the measured."}, "notes": ["BoltzTraP2 interpolated the bands from 294 irreducible k-points. The sums over the Fermi surface are at 300 K, without spin–orbit coupling. The plasma frequency is Drude's, unscreened. All electrons are taken to have one mean free path λ, which isn't calculated. Correlations that make electrons heavier are left out.", "These are the figures of the magnetic order that is given, and can change much with that order."], "caution": "The crystal's structure or ground state is in some doubt; see the notes after the results.", "values": {"plasma_frequency_eV": 3.0, "rms_fermi_velocity_1e5_m_per_s": 4.48, "resistivity_times_mean_free_path_1e-16_ohm_m2": 26.3, "lowest_plasma_frequency_eV": 2.51, "highest_plasma_frequency_eV": 3.81, "resistivity_times_mean_free_path_along_best_axis_1e-16_ohm_m2": 16.6, "resistivity_times_mean_free_path_along_worst_axis_1e-16_ohm_m2": 36.9, "spin_polarisation_of_current_percent": -9}, "structure": {"cell": {"a": 5.75, "c": 5.429}, "sites": [["Ba", "1a", 0, 0, 0], ["Sr", "2e", 0, 0.5, 0.5], ["Rh", "1d", 0.5, 0.5, 0.5], ["In", "1c", 0.5, 0.5, 0]], "relaxed_in": "r²SCAN", "starting_structure": "a calculated one from the Alexandria database"}, "ground_state": {"method": "r²SCAN", "program": "dft", "energy_above_hull_meV_per_atom": 97, "magnetic_order": "ferromagnetic"}, "notes_on_the_results": {"notes": ["The plasma frequency is 2.51 eV in the ab plane and 3.81 along c, with a root mean square of 3.00.", "The resistivity times λ is 36.9 × 10⁻¹⁶ Ω m² in the ab plane and 16.6 along c, with a harmonic mean of 26.3.", "The mean plasma frequency is 2.03 eV for the majority spin and 2.22 eV for the minority spin, which add in squares. In these sums the two spins have 0.28 and 0.34 states per eV and atom, with root-mean-square velocities of 4.52 and 4.44 × 10⁵ m/s. With one relaxation time, the current's spin polarisation is 9%, in favour of the minority spin.", "The remaining notes are on the crystal's structure and ground state.", "DFT often gives a metal weak moments that the real one lacks, so this one's may not be real."]}, "run_times": {"this_property": ["r²SCAN single point with band energies (5 atoms, 490 k-points, bands at 54 k-points, spin-polarised): 80 s on 4 vCPUs (Intel Xeon).", "r²SCAN single point with band energies, 4 runs (5 atoms, 490 k-points, spin-polarised): from 10 s (bands at 294 k-points) to 32 s (bands at 320 k-points) on 16 vCPUs, summing to 79 s.", "BoltzTraP2, band interpolation and Boltzmann transport, 3 runs (5 atoms, 9 bands): from 5 s (54 irreducible k-points) to 5 s (294 irreducible k-points) on 4 vCPUs (AMD EPYC), summing to 15 s.", "Together these used 27 vCPU-minutes."]}}